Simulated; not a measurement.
{"formula": "Y2ScN3", "space_group": "P-3m1", "property": "surface energy and band edges", "of": {"face": "(1 0 -1 0)", "termination": "YN, with ScN at 0.97 Å beneath it as cut"}, "method": {"name": "r²SCAN on a slab, with HSE06 for the band edges that are marked so", "program": "dft", "known_error": "In our tests on ten faces, ionisation energies were on average 0.4 eV off in HSE06 and 0.8 in r²SCAN, and up to 1.1 and 1.7 too low (MgO), and seven faces' affinities 0.3 and 0.4 eV off on average, and up to 0.9 and 1.2; the surface energy is untested."}, "notes": ["The band edges are the crystal's own, and leave out the face's states in the gap.", "The cut breaks 21.5 Y–N (2.41 to 2.42 Å) and 7.2 Sc–N (2.33 Å) bonds per nm², for the two new faces together.", "The slab is bare and stoichiometric. A learned potential (PET-OMat) chose its cut and starting positions, from which r²SCAN relaxed it, with its middle held. A reconstruction may have been missed."], "caution": "The crystal's structure or ground state is in some doubt; see the notes after the results.", "structure": {"cell": {"a": 3.373, "c": 8.256}, "sites": [["Y", "2d", "1/3", "2/3", 0.3266], ["Sc", "1a", 0, 0, 0], ["N", "1b", 0, 0, 0.5], ["N", "2d", "1/3", "2/3", 0.8458]], "relaxed_in": "r²SCAN", "starting_structure": "a calculated one from the Open Quantum Materials Database", "slab": {"atoms": 42, "thickness_A": 20.4, "surface_cell": {"a": 3.37, "b": 8.26, "gamma": 90.0}}}, "values": {"surface_energy_J_per_m2": 2.74, "ionisation_energy_eV": 3.4, "electron_affinity_eV": 2.95, "ionisation_energy_hse06_eV": 3.73, "electron_affinity_hse06_eV": 2.74, "gap_at_face_eV": 0.15, "filled_surface_states_above_valence_top_eV": 0.31, "tensile_surface_stress_averaged_over_directions_N_per_m": -1.7, "outer_atoms_move_out_from_slab_middle_A": {"Y": -0.15, "N": -0.4}}, "ground_state": {"method": "r²SCAN", "program": "dft", "energy_above_hull_meV_per_atom": 51, "magnetic_order": "none"}, "notes_on_the_results": {"notes": ["The remaining notes are on the crystal's structure and ground state.", "In r²SCAN, a gap as narrow as this crystal's is often half the real one, or less."]}, "run_times": {"this_property": ["The learned potential PET-OMat, first guess at the structure, which DFT may not use (6 atoms): 9 s on 4 vCPUs (AMD EPYC).", "The learned potential PET-OMat, screening and relaxations of candidate slabs, 3 runs (at most 128 atoms): from 67 s (1 face) to 2.7 min (14 faces) on 16 vCPUs (AMD EPYC), summing to 5.1 min.", "r²SCAN relaxation in a fixed cell (30 atoms, 21 k-points, cell with vacuum, 4 steps): 39 s on 4 vCPUs (Intel Xeon 6975P-C).", "r²SCAN single point, 2 runs: 12 s (6 atoms, 405 k-points) and 45 s (30 atoms, 27 k-points, cell with vacuum) on 4 vCPUs (Intel Xeon).", "r²SCAN relaxation in a fixed cell, 5 runs (cell with vacuum): from 18 s (30 atoms, 21 k-points, 6 steps) to 61 s (84 atoms, 12 k-points, 4 steps) on 16 vCPUs (AMD EPYC), summing to 2.8 min.", "r²SCAN single point, 6 runs (cell with vacuum): from 15 s (30 atoms, 36 k-points) to 65 s (84 atoms, 20 k-points) on 16 vCPUs (AMD EPYC), summing to 3.1 min.", "r²SCAN single point, 4 runs: from 15 s (30 atoms, 10 k-points, cell with vacuum) to 24 s (12 atoms, 260 k-points) on 4 vCPUs (AMD EPYC), summing to 75 s.", "r²SCAN single point with band energies, 3 runs (cell with vacuum): from 32 s (42 atoms, 36 k-points, bands at 28 k-points) to 2.1 min (84 atoms, 20 k-points, bands at 20 k-points) on 16 vCPUs (AMD EPYC), summing to 3.2 min.", "r²SCAN single point with band energies (6 atoms, 243 k-points, bands at 1 k-point): 7 s on 4 vCPUs (AMD EPYC).", "HSE06 single point with band energies (6 atoms, 243 k-points, bands at 1 k-point): 21 s on 16 vCPUs (Intel Xeon).", "HSE06 single point, 3 runs (cell with vacuum): from 29 s (30 atoms, 10 k-points) to 2.0 min (60 atoms, 6 k-points) on 16 vCPUs (AMD EPYC), summing to 3.2 min.", "Together these used 4.9 vCPU-hours.", "These runs were for 3 cuts of its faces together."]}}